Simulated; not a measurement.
{"material": "amorphous As₃₀Se₄₅Te₂₅", "nominal_atomic_percent": {"As": 30.0, "Se": 45.0, "Te": 25.0}, "how_its_cells_were_made": "A learned potential (a NEP) cooled 6 melts of about 100 atoms (starting temperature 1200 K) at 0.7 K/ps, under 0.3 GPa, and another, PET-MAD, annealed them. VASP, in r²SCAN+rVV10 without spin, then relaxed each glass's atoms and volume at 0 K. The melts were cooled under a load, which was chosen to bring six trial glasses near their measured densities. So fast a quench leaves more disorder than a real glass has, and the composition may really crystallise or unmix.", "cell": "Number 3 of 6. One cell's values scatter about the glass's.", "atoms_in_the_cell": {"As": 30, "Se": 45, "Te": 25}, "structure": {"method": "A learned potential's quench, last relaxed in r²SCAN+rVV10 by our DFT code.", "cubic_cell_side_angstrom": 14.606, "positions_angstrom": {"As": [[13.33, 4.84, 7.16], [9.29, 9.02, 0.22], [3.99, 0.31, 7.52], [7.7, 3.41, 13.57], [5.69, 0.33, 10.99], [0.38, 8.31, 8.74], [3.16, 2.7, 2.29], [11.24, 11.74, 14.6], [11.32, 0.55, 4.78], [7.1, 4.04, 2.07], [6.06, 11.92, 13.1], [11.47, 4.82, 13.46], [2.87, 2.39, 10.28], [4.91, 13.33, 4.33], [7.61, 14.5, 2.94], [2.53, 14.02, 4.19], [8.21, 10.76, 8.48], [7.48, 11.47, 6.22], [1.76, 11.25, 13.54], [1.06, 12.55, 10.77], [0.62, 1.3, 10.91], [3.68, 10.63, 6.45], [13.36, 2.02, 4.83], [11.33, 6.95, 5.09], [8.25, 9.05, 11.34], [11.18, 2.27, 8.5], [8.34, 2.73, 10.48], [0.25, 4.55, 0.0], [3.6, 9.63, 13.45], [10.18, 13.65, 7.93]], "Se": [[5.43, 13.85, 2.05], [10.07, 4.17, 9.57], [5.51, 11.84, 7.57], [13.62, 7.48, 10.52], [10.94, 9.79, 13.18], [13.52, 2.82, 8.48], [0.51, 10.31, 5.81], [7.11, 2.1, 8.44], [11.93, 3.9, 5.37], [10.56, 11.36, 8.47], [9.07, 11.35, 0.98], [8.71, 1.17, 1.27], [0.1, 9.7, 12.79], [13.21, 7.33, 3.63], [2.14, 13.63, 6.53], [9.76, 6.65, 3.22], [2.7, 2.36, 7.92], [1.33, 14.24, 12.49], [13.97, 10.5, 2.1], [4.65, 8.42, 6.15], [8.55, 5.23, 0.31], [0.76, 4.72, 6.0], [6.96, 4.42, 11.47], [4.75, 10.99, 0.48], [1.19, 6.44, 13.47], [12.87, 5.75, 0.62], [12.27, 13.89, 6.57], [7.27, 8.66, 13.5], [5.64, 3.41, 0.27], [11.04, 2.58, 14.2], [3.79, 13.96, 9.72], [4.23, 11.0, 4.13], [13.24, 4.09, 11.88], [2.5, 1.83, 4.45], [2.11, 1.4, 0.66], [10.87, 9.14, 5.92], [11.19, 0.71, 10.35], [2.22, 4.73, 10.28], [0.16, 14.23, 9.26], [10.77, 13.67, 13.11], [4.65, 10.71, 11.55], [8.43, 13.69, 6.27], [13.39, 2.62, 2.48], [2.6, 8.56, 9.72], [4.97, 14.13, 13.15]], "Te": [[8.35, 14.39, 13.5], [0.32, 7.39, 5.5], [8.12, 8.59, 3.46], [3.6, 6.57, 1.45], [5.5, 5.86, 3.34], [6.03, 4.2, 7.59], [8.94, 2.78, 5.08], [3.41, 6.97, 7.91], [13.35, 11.41, 11.44], [1.81, 11.21, 1.58], [8.33, 8.17, 7.85], [3.28, 5.35, 12.55], [14.14, 10.79, 8.19], [10.2, 10.42, 3.75], [11.69, 13.77, 2.59], [14.36, 0.43, 1.62], [7.62, 13.2, 10.73], [9.93, 7.02, 11.44], [11.32, 7.82, 9.23], [1.52, 4.96, 2.41], [12.66, 1.63, 12.39], [6.42, 1.84, 4.29], [13.37, 11.88, 4.15], [6.44, 7.85, 9.85], [7.95, 5.25, 5.79]]}}, "density": {"method": "The volume that VASP's r²SCAN+rVV10 gave after the learned potential's quench.", "known_error": "It was about 4% under the measured density in 32 chalcogenide glasses and films.", "g_per_cm3": 4.79}, "thermal_conductivity": {"method": "Calculated by the harmonic theory of Allen and Feldman, in r²SCAN+rVV10 without spin, by our plane-wave PAW DFT code. That relaxed the cell's atoms again at its volume, to 0.003 eV/Å, and found its force constants by perturbation theory, at 300 eV and Γ. They were interpolated to 4×4×4 wavevectors, with the long-ranged forces of the Born charges. A mode's diffusivity sums its couplings to the others by the heat flux, and we gave that sum's delta function a Gaussian's standard deviation of 0.33 meV, which is four spacings of the lower half of the modes. The modes have Bose–Einstein statistics, and the structure is frozen at every temperature. Anharmonicity, the long free paths of sound waves, any electrons' heat and a film's interfaces are left out.", "known_error": "It usually reads low, and it failed its check on changes. For about 35 chalcogenide glasses and films at room temperature, it gave a median of about 0.75 of the measured value, and 0.6 to 1.15 for eight in ten. Most bulk selenides read about 0.7, as did Ge₂Sb₂Te₅, the best-measured film, while one laboratory's films and two Te-rich glasses mostly read high. It followed the changes among bulk Ge–Ga–Se glasses, but among like tellurides it did worse than assuming none. Other temperatures are unchecked, and many such glasses soften or crystallise below 600 K.", "at_300_k_w_per_m_k": 0.134, "along_x_y_and_z_at_300_k_w_per_m_k": [0.134, 0.126, 0.142], "by_temperature_w_per_m_k": {"100 K": 0.124, "150 K": 0.13, "200 K": 0.132, "250 K": 0.133, "300 K": 0.134, "400 K": 0.134, "500 K": 0.135, "600 K": 0.135}}, "dielectric_response": {"method": "Perturbation theory in r²SCAN+rVV10 by our DFT code, on one shifted k-point, with the ions' part from the harmonic modes at Γ. One soft mode can dominate that part in a cell.", "known_error": "These weren't checked against measurements, and defect levels in a quenched cell's gap can inflate them. In 99 chalcogenide cells the electronic constant was a median 6% above that of a method in VASP, and the static one 9%.", "electronic_dielectric_constant": 10.4, "static_dielectric_constant": 17.9, "mean_born_charges_e": {"As": 1.58, "Se": -1.29, "Te": 0.43}}, "run_times": ["r²SCAN+rVV10 relaxation, perturbation theory with a field and Allen–Feldman sums in our DFT code (100 atoms): 1,194 s on 16 vCPUs (AMD EPYC)."]}